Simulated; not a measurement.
{"formula": "YScMn2Ge2C", "space_group": "Cm", "property": "magnetic moments under pressure", "method": {"name": "r²SCAN, from cells of slightly less and more volume with the shape and atoms relaxed, at 0 K", "program": "dft", "known_error": "In our tests of r²SCAN on three strongly magnetic metals, the net moment's fall with pressure was within 12% of the measured one in two of them, but three times too small in YFe₂, and in 29 crystals whose d ln m/d ln V was 1 or more, another meta-GGA found no magnetic order in half, and typically differed by a factor of two in the rest."}, "notes": ["The remaining notes are on the crystal's structure and ground state.", "r²SCAN can give a metal moments that are too large, or that the real one lacks, and can choose the wrong order."], "structure": {"cell": {"a": 10.805, "b": 3.771, "c": 6.937, "beta": 126.14}, "sites": [["Y", "2a", 0, 0, 0], ["Sc", "2a", 0.1273, 0, 0.5612], ["Mn", "2a", 0.3659, 0, 0.2062], ["Mn", "2a", 0.7651, 0, 0.366], ["Ge", "2a", 0.4193, 0, 0.6119], ["Ge", "2a", 0.7067, 0, 0.9458], ["C", "2a", 0.5689, 0, 0.2979]], "relaxed_in": "r²SCAN", "starting_structure": "a calculated one from the Open Quantum Materials Database"}, "values": {"log_moment_slope_with_log_volume": 1.28, "hydrostatic_bulk_modulus_GPa": 97.9}, "ground_state": {"method": "r²SCAN", "program": "dft", "energy_above_hull_meV_per_atom": 31, "magnetic_order": "ferrimagnetic"}, "notes_on_the_results": {"notes": ["With 2% less and more volume (steps of 0.02 in ln V), and the shape and atoms relaxed, in the same magnetic order, the pressure changes by +2.04 and −1.87 GPa, which is a bulk modulus of 97.9 GPa. Each 1% of volume changes a by 0.37%, b by 0.28% and c by 0.38%, and the angles too.", "The integral of the spin density's size, which is 1.02 μB per atom, changes by −2.64% when squeezed and by +2.50% when stretched, so d ln m/d ln V is 1.28. The net moment changes by +0.003 and −0.002 μB per formula unit."]}, "run_times": {"this_property": ["r²SCAN relaxation in a fixed cell, 7 runs (7 atoms, 756 k-points, spin-polarised): from 30 s to 66 s (both of those: 4 steps) on 16 vCPUs (AMD EPYC), summing to 5.2 min."]}}